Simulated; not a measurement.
{"formula": "KBeInCl4", "space_group": "P2_1/m", "property": "effective masses", "method": {"name": "r²SCAN+rVV10 without spin–orbit coupling or phonons, as the bare bands' conductivity masses, averaged over each edge's carriers at 300 K", "program": "The DFT code and BoltzTraP2 26.3.1", "known_error": "In our tests against HSE06 with spin–orbit coupling, r²SCAN's mean masses were 8% off for the electrons of 12 semiconductors and 13% off for the holes of nine, which were mostly too light."}, "notes": ["A carrier's mass is the harmonic mean over directions.", "The distance to the next band is the least at one k-point, among the states within 0.1 eV of the edge.", "Spin–orbit coupling on its heavy atoms can change the masses markedly.", "Spin–orbit coupling splits a degenerate valence top, and can make the holes' density-of-states mass lighter.", "Coordinates of k are in the reciprocal axes of the conventional cell.", "The remaining notes are on the crystal's structure and ground state.", "The gap of a halide in r²SCAN+rVV10 is typically 25 to 35% too narrow, by our tests."], "values": {"electron_mass_mₑ": 2.8, "electron_masses_by_direction_mₑ": {"along b": 1.7, "along [101]": 2.7, "at 21° from a": 8.5}, "electron_density_of_states_mass_mₑ": 5.1, "effective_density_of_conduction_states_at_300_K_per_cm3": 2.9e+20, "conduction_bottom_at": "zone-boundary point k = (0, 0, 0.5)", "distance_to_the_next_conduction_band_eV": 0.0, "hole_mass_mₑ": 1.5, "hole_masses_by_direction_mₑ": {"along b": 0.75, "at 16° from the normal to the ab plane": 1.8, "at 16° from a": 14}, "hole_density_of_states_mass_mₑ": 3.7, "effective_density_of_valence_states_at_300_K_per_cm3": 1.8e+20, "valence_top_at": "zone-boundary point k = (0, 0.5, 0.5)", "distance_to_the_next_valence_band_eV": 0.0}, "structure": {"cell": {"a": 6.345, "b": 6.669, "c": 8.917, "beta": 109.44}, "sites": [["K", "2e", 0.2049, 0.25, 0.0261], ["Be", "2e", 0.8241, 0.25, 0.2251], ["In", "2e", 0.315, 0.25, 0.5831], ["Cl", "2e", 0.5978, 0.25, 0.3383], ["Cl", "2e", 0.677, 0.25, 0.9839], ["Cl", "4f", -0.0257, 0.5064, 0.712]], "relaxed_in": "r²SCAN+rVV10", "starting_structure": "a calculated one from the Alexandria database"}, "ground_state": {"method": "r²SCAN+rVV10", "program": "dft", "energy_above_hull_meV_per_atom": 0, "magnetic_order": "none"}, "notes_on_the_results": {"notes": ["Two bands meet at the valence top, to within 5 meV."]}, "run_times": {"this_property": ["r²SCAN+rVV10 single point with band energies, 6 runs (14 atoms, 24 k-points): from 6 s (bands at 50 k-points) to 24 s (bands at 320 k-points) on 16 vCPUs, summing to 79 s.", "BoltzTraP2, band interpolation and Boltzmann transport (14 atoms, 5 bands, 807 irreducible k-points): 20 s on 4 vCPUs (AMD EPYC).", "Together these used 22 vCPU-minutes."]}}